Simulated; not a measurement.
{"formula": "Rb2AgFeF6", "space_group": "Fm-3m", "property": "electric field gradients and quadrupole couplings", "method": {"name": "r²SCAN+U (U = 2.5 eV on Fe)", "program": "dft", "known_error": "In our tests on 74 crystals, none a known magnet or with a U, 83 quadrupole couplings lay typically 10% from the measured ones, but small ones can be far off, and in four salts with nearly degenerate d orbitals Fe's Mössbauer splittings were mostly 1.6 to 3 times too large."}, "notes": ["The gradients are for atoms at rest. Vzz is the tensor's principal value of largest size.", "The gradients are those of the magnetic state, whose order, uneven filling of the orbitals or slight distortion can give a site a gradient or an asymmetry that the structure's symmetry forbids. Where it makes a site's atoms differ, the largest is given.", "The remaining notes are on the crystal's structure and ground state.", "In our tests on five chlorides and bromides, the gap in r²SCAN with a U was up to 1.5 eV too narrow. We have tested no fluoride, whose gap may be several eV too narrow.", "r²SCAN+U can choose the wrong magnetic order, or give one to a crystal that really has none."], "structure": {"cell": {"a": 8.665}, "sites": [["Rb", "8c", 0.25, 0.25, 0.25], ["Ag", "4a", 0, 0, 0], ["Fe", "4b", 0.5, 0.5, 0.5], ["F", "24e", 0.2759, 0, 0]], "relaxed_in": "r²SCAN+U (U = 2.5 eV on Fe)", "starting_structure": "a calculated one from the Alexandria database"}, "values": {"sites": {"Rb": {"Vzz_1e21_V_per_m2": 0.0}, "Ag": {"Vzz_1e21_V_per_m2": 0.128, "asymmetry": 0.0}, "Fe": {"Vzz_1e21_V_per_m2": -0.014, "asymmetry": 0.0}, "F": {"Vzz_1e21_V_per_m2": 7.96, "asymmetry": 0.0, "Vzz_axis": "along ⟨100⟩ (towards a neighbouring Fe)"}}}, "ground_state": {"method": "r²SCAN+U", "program": "dft", "energy_above_hull_meV_per_atom": 0, "magnetic_order": "antiferromagnetic"}, "notes_on_the_results": {"notes": ["Among the atoms of F, Vzz lies along 3 different directions.", "By Löwdin's projections, F's p orbital along the axis of Vzz holds 1.85 electrons, and the two across it 1.95 each on average. These counts move charge from anions to cations, so they compare only between sites with like neighbours, and to about 0.03 electron. In our tests an imbalance of under 0.2 electron followed the gradient poorly."]}, "run_times": {"this_property": ["r²SCAN+U single point with electric field gradients (20 atoms, 108 k-points, spin-polarised): 1.9 min on 4 vCPUs (Intel Xeon).", "r²SCAN+U single point (20 atoms, 108 k-points, spin-polarised): 2.2 min on 4 vCPUs (Intel Xeon).", "Together these used 17 vCPU-minutes."]}}